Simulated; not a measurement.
{"formula": "Mo6SbS8", "space_group": "R-3", "property": "surface energy and work function", "of": {"face": "(1 0 -1 1)", "terminations": ["S, with MoS at 0.68 Å beneath it as cut", "Sb, with S at 0.83 Å beneath it as cut"]}, "method": {"name": "r²SCAN on a slab", "program": "dft", "known_error": "In our r²SCAN tests, work functions were 0.2 eV too low on average and up to 0.7 (37 faces of 16 crystals), and five elements' mean surface energies within 21% of measurement; compounds' are untested."}, "notes": ["The surface stress is rough: in our test on one face of a metal, it went from 0.8 to 1.9 N/m with the mesh and the thickness.", "The cut breaks 4.7 Mo–S (2.57 Å), 2.4 Mo–Mo (3.25 Å) and 2.4 Sb–S (2.66 Å) bonds per nm², besides 7.1 Sb–S (3.07 Å) contacts, for the two new faces together.", "The slab's two sides differ, so its energy and stress are their means, and any pair of numbers is in the order of the terminations.", "The slab is bare and stoichiometric. A learned potential (PET-OMat) chose its cut and starting positions, from which r²SCAN relaxed it, with its middle held. A reconstruction may have been missed, and no other thickness was tried.", "The values leave out spin–orbit coupling."], "caution": "Some of these results are doubtful; see the notes after them.", "structure": {"cell": {"a": 9.249, "c": 11.221}, "sites": [["Mo", "18f", 0.0159, 0.1738, 0.4011], ["Sb", "3a", 0, 0, 0], ["S", "6c", 0, 0, 0.2374], ["S", "18f", 0.0053, 0.3804, 0.2528]], "relaxed_in": "r²SCAN", "starting_structure": "a calculated one from the Materials Project", "slab": {"atoms": 30, "thickness_A": 13.0, "surface_cell": {"a": 6.52, "b": 6.52, "gamma": 90.4}}}, "values": {"mean_surface_energy_J_per_m2": 0.44, "work_function_eV": [5.25, 3.91], "mean_tensile_surface_stress_averaged_over_directions_N_per_m": -0.5, "outer_atoms_move_out_from_slab_middle_A": [{"S": -0.08}, {"Sb": -0.63}]}, "ground_state": {"method": "r²SCAN", "program": "dft", "energy_above_hull_meV_per_atom": 88, "magnetic_order": "none"}, "notes_on_the_results": {"notes": ["Another cut of this face, which the learned potential puts about as low or lower, wasn't calculated to the end or failed a check."]}, "run_times": {"this_property": ["The learned potential PET-OMat, first guess at the structure, which DFT may not use (15 atoms): 13 s on 4 vCPUs (AMD EPYC).", "The learned potential PET-OMat, screening and relaxations of candidate slabs, 3 runs (at most 112 atoms): from 72 s (1 face) to 4.4 min (14 faces) on 16 vCPUs, summing to 7.1 min.", "r²SCAN relaxation in a fixed cell, 4 runs (cell with vacuum): from 57 s (45 atoms, 24 k-points, 7 steps) to 2.1 min (60 atoms, 18 k-points, 10 steps) on 16 vCPUs (AMD EPYC), summing to 5.9 min.", "r²SCAN single point, 8 runs: from 36 s (15 atoms, 810 k-points) to 1.9 min (30 atoms, 450 k-points) on 16 vCPUs, summing to 9.5 min.", "Together these used 6.0 vCPU-hours.", "These runs were for 4 cuts of its faces together."]}}